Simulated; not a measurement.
{"formula": "CrW2Se2S4", "space_group": "R3m", "property": "lattice thermal conductivity", "of": {"temperature_K": 300}, "method": {"name": "the phonons' Boltzmann equation with three-phonon, four-phonon and isotope scattering but none by spins, and wave-like tunnelling between branches, on forces from r²SCAN+rVV10", "program": "The DFT code, phono3py 4.13 and FourPhonon 1.3, with our own scripts for the force constants", "known_error": "Our test against measurement left out runs that failed such a check."}, "notes": ["The crystal is taken as perfectly ordered, and any mixing of its elements on one kind of site, as in a solid solution, would usually lower the conductivity, and greatly if their masses differ widely.", "An element's sites are numbered in the order in which the structure lists them.", "Wavevectors q are in the reciprocal axes of the conventional cell.", "The values leave out spin–orbit coupling.", "The remaining notes are on the crystal's structure and ground state.", "r²SCAN+rVV10 can choose the wrong magnetic order, or give one to a crystal that really has none."], "caution": "Some of these results are doubtful; see the notes after them.", "values": {"conductivity_W_per_m_K": null}, "structure": {"cell": {"a": 3.199, "c": 56.987}, "sites": [["Cr", "3a", 0, 0, 0], ["W", "3a", 0, 0, 0.2213], ["W", "3a", 0, 0, 0.4454], ["Se", "3a", 0, 0, 0.3053], ["Se", "3a", 0, 0, 0.3614], ["S", "3a", 0, 0, 0.0848], ["S", "3a", 0, 0, 0.1393], ["S", "3a", 0, 0, 0.5273], ["S", "3a", 0, 0, 0.5818]], "relaxed_in": "r²SCAN+rVV10", "starting_structure": "a calculated one from the Alexandria database"}, "ground_state": {"method": "r²SCAN+rVV10", "program": "dft", "energy_above_hull_meV_per_atom": 59, "magnetic_order": "antiferromagnetic"}, "notes_on_the_results": {"notes": ["The conductivity isn't settled, since the mesh of phonons is too coarse for it.", "The solution itself came to 77.9 W/(m K), as a mean over directions. That and the figures below may be far off, and count as no values. The force constants were fitted to the forces in 40 randomly displaced supercells, without the long-range forces of Born charges, for which the crystal's gap in r²SCAN+rVV10 is too narrow.", "By direction, the solution came to 116 W/(m K) in the plane of a and b, and 2.02 along c. These values by direction aren't settled, since the mesh of phonons is too coarse for them.", "The forces are those of the antiferromagnetic state that was calculated, at 0 K. Its spins then have less symmetry than the crystal, so the fit averages the force constants over their domains, and misses the harmonic forces by 2.4%. Heat that the spins carry is left out, and so is their scattering of phonons. That scattering would lower the lattice's part, above all where the spins are disordered. In our test at 300 K, MnF₂, MnO and MnTe, and NiO and Fe₂O₃ with a U, came out at 0.7 to 1.4 times their measured conductivities, but Cr₂O₃ at 3.4 times.", "The heat capacity is 1.93 MJ/(m³ K). In displacements as large as classical thermal motion's, the cubic forces are 12% of the harmonic ones. The strongest bonds set that figure, which says little of a loosely held atom. Over all the modes, most of which carry little heat, the phonons' widths are on average 0.3% of their frequencies. Four-phonon collisions make 5% of the scattering of those that carry the heat.", "Half of the heat is carried by phonons below 99 cm⁻¹, and nine tenths below 135, in a spectrum that reaches 433 and whose widest gap runs from 199 to 290. Half is carried by free paths of over 290 nm, in modes that hold 4.9% of the heat capacity. Half is carried by phonons that are faster than 2.8 km/s, and half by those that live longer than 57 ps. These medians follow whichever modes still carry the heat, so more scattering can raise them.", "By frequency, 56% of the heat is carried below 100 cm⁻¹, and from there, in steps of 20 cm⁻¹, the shares are 15, 21 and 5%, with 3% above 160. By branch, counted from the lowest at each wavevector, the first 6 carry 7, 7, 10, 8, 13 and 14%, and the other 21 together 41%.", "These are the 8 modes with the largest shares of the heat on this mesh of 1,089 wavevectors, each with its number of equivalent wavevectors, its frequency, speed and lifetime, and their joint share: branch 8 at q = (1/11, 1/11, 1/3), ×12, 99 cm⁻¹, 4.2 km/s, 100 ps, 1.0%; branch 8 at q = (1/11, 1/11, 2/3), ×12, 99 cm⁻¹, 4.2 km/s, 99 ps, 1.0%; branch 8 at q = (1/11, 1/11, 1), ×12, 99 cm⁻¹, 4.2 km/s, 97 ps, 1.0%; branch 8 at q = (1/11, 1/11, 4/3), ×12, 99 cm⁻¹, 4.2 km/s, 96 ps, 1.0%; branch 9 at q = (1/11, 1/11, 1/3), ×12, 99 cm⁻¹, 4.1 km/s, 100 ps, 0.9%; branch 9 at q = (1/11, 1/11, 2/3), ×12, 99 cm⁻¹, 4.1 km/s, 98 ps, 0.9%; branch 9 at q = (1/11, 1/11, 1), ×12, 99 cm⁻¹, 4.1 km/s, 97 ps, 0.9%; branch 9 at q = (1/11, 1/11, 4/3), ×12, 99 cm⁻¹, 4.1 km/s, 96 ps, 0.9%. The modes nearest Γ also stand for the longer waves that the mesh misses, so their shares, and those of the lowest frequencies, depend on the mesh.", "It would be 9% higher without four-phonon scattering, 23% higher with one isotope of each element, and 32% lower by relaxation times, which treat every collision as resisting the flow. Tunnelling between modes gives under 0.5% of it. Our own correction for the longest sound waves, which phono3py's mesh samples poorly, gives 4% of the conductivity. In grains of 100 nm, whose walls scatter every phonon, it is 23.1 W/(m K), or 30% as much. Of the heat in those grains, tunnelling aside, half is carried below 99 cm⁻¹ and nine tenths below 147, and the lowest three branches carry 29%.", "By the fitted force constants, the lowest optical mode at Γ is 20 cm⁻¹, moving the atoms mostly perpendicular to c, with 40% of its kinetic energy on Se (20% on Se2 and 20% on Se1), 35% on W (35% on W1), 13% on Cr and 12% on S; and the lowest mode of the waves that double the cell, at q = (0, 0, 3/2), is 10 cm⁻¹, moving the atoms mostly perpendicular to c, with 64% of its kinetic energy on W (48% on W1 and 16% on W2), 22% on S and 10% on Se. Under 40 cm⁻¹ the fit can be off by tens of cm⁻¹, and can hide a weak instability. A mode can be low because its atoms are heavy, so these shares needn't show which atom is held most loosely.", "In its harmonic spectrum, by frozen waves, a mode at Γ or on the zone's boundary is too soft, beside the calculation's noise, to be sure of its frequency or that it's real.", "The remaining notes are on the crystal's structure and ground state.", "The crystal's relaxation began in space group P3m1 with 9 atoms in the primitive cell, and didn't keep that symmetry.", "Calculated moments can open a gap as narrow as this crystal's in one that is really a metal, as r²SCAN's do in TaSe₂, though a real gap may also be wider."]}, "run_times": {"this_property": ["Drawing of randomly displaced supercells: 2 s on 4 vCPUs (Intel Xeon).", "r²SCAN+rVV10 single point, 42 runs (spin-polarised): from 2.3 min (108 atoms, 12 k-points) to 9.9 min (180 atoms, 12 k-points) on 16 vCPUs, summing to 3.3 h.", "r²SCAN+rVV10 single point, 2 runs (180 atoms, 24 k-points, spin-polarised): 8.4 to 9.5 min each on 32 vCPUs (Intel Xeon).", "phono3py and FourPhonon, phonon Boltzmann transport with three-phonon scattering and randomly sampled four-phonon processes, after a fit of force constants to given forces (9 atoms, 1,089 three-phonon q-points): 4.4 min on 16 vCPUs (AMD EPYC).", "Together these used 64 vCPU-hours."]}}